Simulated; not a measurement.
{"formula": "SrNi6Al12", "space_group": "R-3m", "property": "Bader charges", "method": {"name": "r²SCAN, with Bader's analysis of the density", "program": "our DFT code", "known_error": "In our tests on over 100 crystals, our DFT code's and VASP's mean charges of an element differed by 0.01 e in the median, and by about 0.3 e at most, in perchlorates, where our DFT code's match a calculation with all the electrons."}, "notes": ["Sites are numbered by element in the order of the structure's list, and are given only where an element's atoms differ by 0.05 e or more.", "A Bader charge is not an oxidation state: in a salt it's usually smaller, and in an alloy it also counts how the atoms share the space.", "Our own script averages the atoms' charges, and gives any maximum of the density on a bond between two like atoms of a non-metal or metalloid to those atoms.", "Electrons between the atoms, as in an electride, count as an atom's unless the density has a maximum there."], "values": {"mean_charges_e": {"Sr": 1.35, "Ni": -3.07, "Al": 1.42}, "charges_of_unlike_sites_e": {"Al1": 1.62, "Al2": 1.22}, "mean_basin_volumes_Å3": {"Sr": 19.4, "Ni": 26.0, "Al": 9.6}}, "structure": {"cell": {"a": 10.957, "c": 8.365}, "sites": [["Sr", "3a", 0, 0, 0], ["Ni", "18h", 0.1407, 0.8593, 0.5914], ["Al", "18g", 0.3786, 0, 0.5], ["Al", "18h", 0.0889, 0.9111, 0.3358]], "relaxed_in": "r²SCAN", "starting_structure": "a calculated one from the Alexandria database"}, "ground_state": {"method": "r²SCAN", "program": "our DFT code", "energy_above_hull_meV_per_atom": 100, "magnetic_order": "none"}, "run_times": {"this_property": ["Our DFT code, r²SCAN single point with Bader charges (19 atoms, 7×7×7 k-mesh): 36 s on 16 vCPUs (Intel Xeon)."]}}